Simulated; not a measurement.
{"formula": "Cs2CaInSb2", "space_group": "Ibam", "property": "plasma frequency and Fermi velocity", "method": {"name": "r²SCAN+rVV10", "program": "The DFT code and BoltzTraP2 26.3.1", "known_error": "In our tests on 28 metals, its plasma frequencies missed the measured ones by 13% in the median and were mostly too high, most of all in the magnets Fe and FeSn, at 1.7 and 2.6 times the measured."}, "notes": ["BoltzTraP2 interpolated the bands from 202 irreducible k-points. The sums over the Fermi surface are at 300 K, without spin–orbit coupling. The plasma frequency is Drude's, unscreened. All electrons are taken to have one mean free path λ, which isn't calculated. Correlations that make electrons heavier are left out."], "values": {"plasma_frequency_eV": 1.85, "rms_fermi_velocity_1e5_m_per_s": 4.82, "resistivity_times_mean_free_path_1e-16_ohm_m2": 70.1, "lowest_plasma_frequency_eV": 0.42, "highest_plasma_frequency_eV": 2.68, "resistivity_times_mean_free_path_along_best_axis_1e-16_ohm_m2": 34.6, "resistivity_times_mean_free_path_along_worst_axis_1e-16_ohm_m2": null}, "structure": {"cell": {"a": 7.305, "b": 17.469, "c": 7.57}, "sites": [["Cs", "8j", 0.2397, 0.3219, 0], ["Ca", "4a", 0, 0, 0.25], ["In", "4b", 0.5, 0, 0.25], ["Sb", "8j", 0.2453, 0.5962, 0]], "relaxed_in": "r²SCAN+rVV10", "starting_structure": "a calculated one from the Alexandria database"}, "ground_state": {"method": "r²SCAN+rVV10", "program": "dft", "energy_above_hull_meV_per_atom": 64, "magnetic_order": "none"}, "notes_on_the_results": {"notes": ["The plasma frequency is 2.68 eV along c, 1.71 along a and 0.42 along b, with a root mean square of 1.85. On their own k-mesh, these sums have 0.23 states per eV and atom at the Fermi level.", "The resistivity times λ is 34.6 × 10⁻¹⁶ Ω m² along c, 77.1 along a and 1100 along b, with a harmonic mean of 70.1. A product of over 999 isn't given as a value, since it is only rough, and the k-mesh's noise can make it far too low."]}, "run_times": {"this_property": ["r²SCAN+rVV10 single point with band energies, 5 runs (12 atoms, 120 k-points): from 10 s (bands at 32 k-points) to 50 s (bands at 93 k-points) on 16 vCPUs, summing to 2.5 min.", "BoltzTraP2, band interpolation and Boltzmann transport, 3 runs (12 atoms, 2 bands): from 2 s (32 irreducible k-points) to 3 s (202 irreducible k-points) on 4 vCPUs (AMD EPYC), summing to 7 s.", "Together these used 41 vCPU-minutes."]}}